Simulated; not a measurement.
{"formula": "NaTl2InI4", "space_group": "P2/m", "property": "orbital make-up of the electronic states", "method": {"name": "r²SCAN+rVV10, with Löwdin's projections of the states", "program": "our DFT code", "known_error": "In our tests on 61 crystals, our DFT code and VASP agreed within 0.05 eV on a centre and 1 point on a share nine times in ten, but another choice of orbitals often changes a share by 10 to 60% of itself, and typically moves a centre by 0.1 eV, or by 0.3 for an early metal's d and 0.7 for a metal's p."}, "notes": ["Our DFT code projects the states on free atoms' orbitals, made orthogonal by Löwdin's method, and our own script averages over energy, so counts and shares are approximate.", "A shell's centre is the mean energy of the middle 80% of its filled states, over all its element's atoms, and its marks are the means around their 10% and 90% points. Its count includes its share of the bonds, so a formally empty shell has one too.", "Energies are from the valence-band top, and states are counted down to −17 eV. A shell may have gaps between its marks, so its centre is a mean and needn't be a level. Weight in a distant band can pull a mark far out, and the centre too.", "The shares of the highest filled and the lowest empty state are means over any states that are degenerate with them. Those within 0.3 eV can differ, since a flatter band nearby can outweigh that state.", "The rest of the states lies in shells that aren't named, such as most elements' outer s, or in no orbital, as between the atoms. Most metals' empty p shells aren't projected on, so their neighbours' counts and shares take in part of that weight.", "These states are calculated without spin–orbit coupling, which would split I 5p, In 5p and Tl 6p.", "The remaining notes are on the crystal's structure and ground state.", "Without spin–orbit coupling, the gap in r²SCAN+rVV10 of a halide of Tl or Pb is typically about 10% too narrow.", "With spin–orbit coupling a gap in r²SCAN+rVV10 is usually too narrow, so it needn't be nearer the real one than the gap without."], "structure": {"cell": {"a": 8.367, "b": 4.775, "c": 8.374, "beta": 108.99}, "sites": [["Na", "1a", 0, 0, 0], ["Tl", "1f", 0, 0.5, 0.5], ["Tl", "1g", 0.5, 0, 0.5], ["In", "1e", 0.5, 0.5, 0], ["I", "2m", 0.2425, 0, 0.7619], ["I", "2n", 0.2333, 0.5, 0.2312]], "relaxed_in": "r²SCAN+rVV10", "starting_structure": "a calculated one from the Alexandria database"}, "values": {"filled_shells": {"Tl 6s": {"electrons_per_atom": 2.0, "centre_eV": -5.11, "lower_mark_eV": -6.0, "upper_mark_eV": -1.6}, "Tl 6p": {"electrons_per_atom": 0.9, "centre_eV": null, "lower_mark_eV": null, "upper_mark_eV": -1.9}, "In 5s": {"electrons_per_atom": 1.9, "centre_eV": -3.18, "lower_mark_eV": -5.1, "upper_mark_eV": -0.6}, "In 5p": {"electrons_per_atom": 1.0, "centre_eV": null, "lower_mark_eV": null, "upper_mark_eV": -2.0}, "I 5p": {"electrons_per_atom": 5.3, "centre_eV": -2.66, "lower_mark_eV": -4.3, "upper_mark_eV": -1.6}}, "shares_within_0.3_eV_of_the_valence_band_top_percent": {"I 5p": 51, "In 5s": 31, "Tl 6s": 12, "Tl 6p": 3, "In 5p": 1, "the rest": 2}, "shares_within_0.3_eV_of_the_conduction_band_bottom_percent": {"Tl 6p": 48, "In 5p": 30, "I 5p": 5, "the rest": 16}, "shares_of_the_highest_filled_state_percent": {"I 5p": 54, "In 5s": 31, "Tl 6s": 14, "the rest": 1}, "shares_of_the_lowest_empty_state_percent": {"Tl 6p": 46, "In 5p": 35, "I 5p": 1, "the rest": 17}}, "ground_state": {"method": "r²SCAN+rVV10", "program": "our DFT code", "energy_above_hull_meV_per_atom": 36, "magnetic_order": "none"}, "notes_on_the_results": {"notes": ["Part of Tl 6p lies far down, among the s bands, which pull its lower mark down to −12.9 eV, and can pull its centre too, which comes out at −4.41 eV, so neither is given as a value.", "Part of In 5p lies far down, among the s bands, which pull its lower mark down to −12.9 eV, and can pull its centre too, which comes out at −4.37 eV, so neither is given as a value."]}, "run_times": {"this_property": ["Our DFT code, r²SCAN+rVV10 single point with density of states (8 atoms, 96 k-points, 588-point k-mesh for the density of states): 16 s on 16 vCPUs (AMD EPYC)."]}}